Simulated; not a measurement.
{"formula": "Ca2Ge2Bi", "space_group": "Cmmm", "property": "electric field gradients and quadrupole couplings", "method": {"name": "r²SCAN+rVV10", "program": "dft", "known_error": "In our tests on 74 crystals, 83 quadrupole couplings of various elements lay typically 10% from the measured ones, and within 25% four times in five, though small ones can be far off."}, "notes": ["The gradients are for atoms at rest. Vzz is the tensor's principal value of largest size. A coupling is the size of eQVzz/h, for the isotope's tabulated quadrupole moment Q (Stone, IAEA, INDC(NDS)-0833, 2021, and for Bi arXiv:2503.19488). The gradients are calculated with harder PAW data than usual, which can change the gradients at elements other than Bi by about a tenth.", "Spin–orbit coupling is left out, which can move the gradients at and beside Bi. In our tests it moved some heavy elements' by next to nothing, and Bi's in Bi₂Se₃ by over half."], "caution": "Some of these results are doubtful; see the notes after them.", "values": {"sites": {"Ca": {"Vzz_1e21_V_per_m2": -1.13, "asymmetry": 0.46, "isotope": "43Ca", "quadrupole_coupling_size_MHz": 1.12, "highest_NQR_line_MHz": 0.234}, "Ge": {"Vzz_1e21_V_per_m2": -10.5, "asymmetry": 0.18, "isotope": "73Ge", "quadrupole_coupling_size_MHz": 49.6, "highest_NQR_line_MHz": 8.24}, "Bi": {"Vzz_1e21_V_per_m2": 87.8, "asymmetry": 0.32, "Vzz_axis": "along b (towards a neighbouring Ge)", "isotope": "209Bi", "quadrupole_coupling_size_MHz": 896, "highest_NQR_line_MHz": 148}}}, "structure": {"cell": {"a": 3.994, "b": 14.809, "c": 4.331}, "sites": [["Ca", "4i", 0, 0.1329, 0], ["Ge", "4j", 0, 0.3003, 0.5], ["Bi", "2c", 0.5, 0, 0.5]], "relaxed_in": "r²SCAN+rVV10", "starting_structure": "a calculated one from the Alexandria database"}, "ground_state": {"method": "r²SCAN+rVV10", "program": "dft", "energy_above_hull_meV_per_atom": 63, "magnetic_order": "none"}, "notes_on_the_results": {"notes": ["By Löwdin's projections, Bi's p orbital along the axis of Vzz holds 0.85 electrons, and the two across it 1.35 each on average. These counts move charge from anions to cations, so they compare only between sites with like neighbours, and to about 0.03 electron. In our tests such counts followed large changes of a gradient, but not always those of about 10%.", "At Ca and Ge, a coarser mesh of k-points may change the gradient by up to a quarter, or by 0.04 × 10²¹ V/m² where it is small."]}, "run_times": {"this_property": ["r²SCAN+rVV10 single point with electric field gradients, 2 runs (5 atoms, 800 eV cutoff): 23 s (1,760 k-points) and 33 s (3,234 k-points) on 16 vCPUs (AMD EPYC).", "r²SCAN+rVV10 single point (5 atoms, 720 k-points): 23 s on 4 vCPUs (AMD EPYC).", "Together these used 16 vCPU-minutes."]}}